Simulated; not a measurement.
{"formula": "MoPt14Zn", "space_group": "P4/mmm", "property": "orbital make-up of the electronic states", "method": {"name": "r²SCAN, with Löwdin's projections of the states", "program": "our DFT code", "known_error": "In our tests on 61 crystals, our DFT code and VASP agreed within 0.05 eV on a centre and 1 point on a share nine times in ten, but another choice of orbitals often changes a share by 10 to 60% of itself, and typically moves a centre by 0.1 eV, or by 0.3 for an early metal's d and 0.7 for a metal's p."}, "notes": ["Our DFT code projects the states on free atoms' orbitals, made orthogonal by Löwdin's method, and our own script averages over energy, so counts and shares are approximate.", "A shell's centre is the mean energy of the middle 80% of its filled states, over all its element's atoms, and its marks are the means around their 10% and 90% points. Its count includes its share of the bonds, so a formally empty shell has one too.", "In our tests against measurement (in arXiv:1505.05245 and arXiv:2007.11150), r²SCAN put the d states of Zn and Cd 1.6 to 3.2 eV too high.", "Energies are from the Fermi level, and states are counted down to −12 eV, or −17 for Mo 4d and Zn 3d. A shell may have gaps between its marks, so its centre is a mean and needn't be a level. Weight in a distant band can pull a mark far out, and the centre too.", "Densities of states are of both spins, and are converged to about 5%, except beside narrow peaks and in dips. Those at the Fermi level are averaged over about 0.1 eV, so beside a steep edge they take in its tail.", "The rest of the states lies in shells that aren't named, such as most elements' outer s, or in no orbital, as between the atoms. Most metals' empty p shells aren't projected on, so their neighbours' counts and shares take in part of that weight.", "These states are calculated without spin–orbit coupling, which would split Pt 5d."], "structure": {"cell": {"a": 5.532, "c": 7.913}, "sites": [["Mo", "1a", 0, 0, 0], ["Pt", "1b", 0, 0, 0.5], ["Pt", "1d", 0.5, 0.5, 0.5], ["Pt", "2e", 0, 0.5, 0.5], ["Pt", "2f", 0, 0.5, 0], ["Pt", "8r", 0.2488, 0.2488, 0.2425], ["Zn", "1c", 0.5, 0.5, 0]], "relaxed_in": "r²SCAN", "starting_structure": "a calculated one from the Alexandria database"}, "values": {"filled_shells": {"Mo 4d": {"electrons_per_atom": 5.0, "centre_eV": -3.55, "lower_mark_eV": -6.6, "upper_mark_eV": -0.6}, "Pt 5d": {"electrons_per_atom": 8.9, "centre_eV": -3.49, "lower_mark_eV": -6.2, "upper_mark_eV": -0.8}, "Zn 3d": {"electrons_per_atom": 10.0, "centre_eV": -7.21, "lower_mark_eV": -7.6, "upper_mark_eV": -5.8}}, "states_at_the_fermi_level_per_eV_per_atom": 1.0, "mean_states_per_eV_per_atom_in_ranges_from_the_fermi_level": {"−1.5 to 0 eV": 1.08, "−0.3 to 0 eV": 1.23, "0 to 0.3 eV": 0.9, "0 to 1.5 eV": 0.61}, "shares_at_the_fermi_level_percent": {"Pt 5d": 86, "Mo 4d": 7, "the rest": 6}, "states_at_the_fermi_level_per_eV_per_atom_of_its_element": {"Mo 4d": 1.13, "Pt 5d": 0.99, "Zn 3d": 0.012}}, "ground_state": {"method": "r²SCAN", "program": "our DFT code", "energy_above_hull_meV_per_atom": 20, "magnetic_order": "none"}, "notes_on_the_results": {"notes": ["Within 1.5 eV of the Fermi level the density of states, per eV and atom and averaged over about 0.1 eV, is highest (1.31) at −0.30 eV. Within 1.5 eV of the Fermi level it is lowest (0.41) at the upper end of that range."]}, "run_times": {"this_property": ["Our DFT code, r²SCAN single point with density of states (16 atoms, 245 k-points, 1,296-point k-mesh for the density of states): 57 s on 16 vCPUs (Intel Xeon)."]}}